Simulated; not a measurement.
{"formula": "Ni3RhGa4", "space_group": "R3", "property": "Bader charges", "method": {"name": "r²SCAN, with Bader's analysis of the density", "program": "our DFT code", "known_error": "In our tests on over 100 crystals, our DFT code's and VASP's mean charges of an element differed by 0.01 e in the median, and by about 0.3 e at most, in perchlorates, where our DFT code's match a calculation with all the electrons."}, "notes": ["A Bader charge is not an oxidation state: in a salt it's usually smaller, and in an alloy it also counts how the atoms share the space.", "Our own script averages the atoms' charges, and gives any maximum of the density on a bond between two like atoms of a non-metal or metalloid to those atoms.", "Electrons between the atoms, as in an electride, count as an atom's unless the density has a maximum there."], "structure": {"cell": {"a": 6.589, "c": 8.15}, "sites": [["Ni", "9b", 0.0248, 0.7683, 0], ["Rh", "3a", 0, 0, 0.5219], ["Ga", "3a", 0, 0, 0.2201], ["Ga", "9b", 0.1063, 0.3997, 0.4336]], "relaxed_in": "r²SCAN", "starting_structure": "a calculated one, made by putting other elements into a structure from the Materials Project or the Crystallography Open Database and relaxing it with the learned potential PET-OMat"}, "values": {"mean_charges_e": {"Ni": -0.27, "Rh": -0.78, "Ga": 0.4}, "mean_basin_volumes_Å3": {"Ni": 12.4, "Rh": 16.6, "Ga": 12.1}}, "ground_state": {"method": "r²SCAN", "program": "our DFT code", "energy_above_hull_meV_per_atom": 37, "magnetic_order": "none"}, "run_times": {"this_property": ["Our DFT code, r²SCAN single point with Bader charges (8 atoms, 864 k-points): 61 s on 4 vCPUs (AMD EPYC)."]}}